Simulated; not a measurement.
{"formula": "AgInS2", "space_group": "I-42d", "property": "the gap, split-off energies, and Rashba and valley splittings of an insulator", "method": {"name": "a study of the band edges with spin–orbit coupling, starting from the crystal as relaxed in r²SCAN", "program": "dft", "settings": {"functional": "r2SCAN"}, "run_in": "r²SCAN with spin–orbit coupling", "as_run": ["The DFT code calculated the crystal again in r²SCAN with spin–orbit coupling, self-consistently and with no atom moved."], "in_general": "The DFT code finds the band edges self-consistently with spin–orbit coupling, on the ground state's structure. A Rashba or other linear coefficient is half the slope at which the spins' branches part, from where time reversal joins them. In r²SCAN, split-off energies lie typically 5% under the measurements in Carrier and Wei (arXiv:cond-mat/0403409). One giant Rashba splitting matches Sakano's photoemission (arXiv:1205.3005). The gaps are too narrow. The DFT code gives the levels and spins. Our own scripts take their differences and slopes, and take the crystal field out of a split-off energy by Hopfield's model."}, "notes": ["The DFT code calculated the crystal again in r²SCAN with spin–orbit coupling, self-consistently and with no atom moved."], "values": {"band_gap_with_spin–orbit_coupling_in_r²SCAN_in_eV": 0.81, "split-off_energy_of_the_valence_edge_in_r²SCAN_in_eV": null, "spin_splitting_at_the_valence_edge_in_r²SCAN_in_meV": 0, "linear_coefficient_of_the_valence_edge's_spin_splitting_in_r²SCAN_in_eV_Å": 0.08, "share_of_Rashba's_pattern_in_the_valence_edge's_spins_in_r²SCAN_in_%": 0, "share_of_the_valence_edge's_spins_on_one_axis_in_r²SCAN_in_%": 50, "overall_share_of_the_valence_edge's_spins_on_one_axis_in_r²SCAN_in_%": 50, "split-off_energy_of_the_conduction_edge_in_r²SCAN_in_eV": null, "spin_splitting_at_the_conduction_edge_in_r²SCAN_in_meV": 0, "linear_coefficient_of_the_conduction_edge's_spin_splitting_in_r²SCAN_in_eV_Å": 0.06, "share_of_Rashba's_pattern_in_the_conduction_edge's_spins_in_r²SCAN_in_%": 0, "share_of_the_conduction_edge's_spins_on_one_axis_in_r²SCAN_in_%": 50, "overall_share_of_the_conduction_edge's_spins_on_one_axis_in_r²SCAN_in_%": 50, "valley_splitting_of_the_valence_edge_in_r²SCAN_in_meV": 0}, "structure": {"cell": {"a": 5.897, "c": 11.328}, "sites": [["Ag", "4a", 0, 0, 0], ["In", "4b", 0, 0, 0.5], ["S", "8d", 0.2618, 0.25, 0.125]], "relaxed_in": "r²SCAN", "starting_structure": "a measured one from the Crystallography Open Database"}, "notes_on_the_results": {"notes": ["Band gap with the coupling: 0.81 eV, direct, at Γ, against 0.82 eV without it.", "Without the coupling, the valence edge at Γ has three levels within 189 meV. With it, the second pair of levels there lies 181 meV lower than the first, and the third 210 meV lower. The closest fit to one threefold level has a split-off energy of 50 meV. That doesn't count as a value, since unrelated levels can fit an energy so far under their spread by chance.", "Without the coupling, the conduction edge isn't a threefold level that lies clear of the other bands, so it gets no split-off energy.", "Spins at the valence edge: the band's two branches lie within 1 meV of each other. Near Γ they part by 2αk, with a linear coefficient α of 0.08 eV Å across [0 0 1] and next to nothing along it. The spins turn the opposite way to k as k goes round the point, in Dresselhaus's pattern. Their component along any one axis makes up at most 50% of their squared length, with each direction of k weighted by its splitting squared. By the same measure, Rashba's pattern makes up 0%.", "Spins at the conduction edge: the band's two branches lie within 1 meV of each other. Near Γ they part by 2αk, with a linear coefficient α of 0.06 eV Å across [0 0 1] and next to nothing along it. The spins turn the opposite way to k as k goes round the point, in Dresselhaus's pattern. Their component along any one axis makes up at most 50% of their squared length, with each direction of k weighted by its splitting squared. By the same measure, Rashba's pattern makes up 0%."]}, "run_times": {"this_calculation": ["r²SCAN+SOC single point with band energies (8 atoms, 75 k-points, with a search for the band edges over many further k-points): 67 s on 16 vCPUs (Intel Xeon)."]}}